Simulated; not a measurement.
{"formula": "FeNiSi2", "space_group": "Cm", "property": "relaxed structure and formation energy", "method": {"name": "r²SCAN", "program": "dft", "known_error": "On magnetic metals in our tests, it missed measured formation enthalpies by 0.08 eV per atom and volumes by 2% on average. Its competing phases and elements may have used any of our builds. Put on one zero, their energies agreed within 0.13 meV per atom in nine of ten, but about one magnetic run in fifty ended in another state."}, "notes": ["A learned potential took the relaxation's first steps, and DFT finished it. No distortion of lower symmetry was looked for, except any that an order of spins or orbitals brings, so the crystal may be unstable against one.", "The hull is built from a list of measured and predicted phases of these elements, in the same method. Most of those were relaxed by a learned potential and then loosely by DFT, which in a few left the potential's cell as it was.", "In our tests the cohesive energies of 22 transition metals missed by 0.4 eV per atom on average, and a compound carries its elements' errors in proportion.", "The states at the Fermi level are averaged over about 0.1 eV.", "A label such as Si1 counts that element's sites, in the structure's order.", "The formation energy is relative to ferromagnetic bcc Fe, ferromagnetic fcc Ni and diamond Si.", "r²SCAN puts the magnetic metals Cr, Fe and Co too low in energy beside many of their compounds, so one that has been made can seem unstable, most of all where that element is among its competing phases. In our tests, the formation energies of CoSb, Co₂P, Zr₂Co, HfCo₂, FeGe, FeSi and Cr₃Si lay about 0.1 to 0.2 eV per atom above measured ones, but those of Pt's alloys with Cr or Fe (CrPt₃, FePt, FePt₃ and Fe₃Pt) lay about as far below.", "r²SCAN can give a metal moments that are too large, or that the real one lacks, and can choose the wrong order."], "values": {"formation_energy_eV_per_atom": -0.317, "energy_above_hull_meV_per_atom": 71, "cohesive_energy_eV_per_atom": 4.98, "band_gap_eV": 0.0, "states_at_fermi_level_per_eV_per_atom": 0.14, "unenhanced_sommerfeld_coefficient_mJ_per_K2_per_mol_of_atoms": 0.32, "density_g_per_cm3": 6.52, "volume_Å3_per_atom": 10.86, "magnetic_order": "antiferromagnetic", "kind_of_order_is_decided_in_this_method": true, "net_moment_μB_per_formula_unit": 0.0, "dimensions_of_bonding": 3, "is_polar": true, "nearest_neighbours_Å": {"Ni–Si": 2.31, "Fe–Si": 2.32}, "neighbours": {"Fe": "7 Si at 2.32 to 2.45 Å, 4 Ni (1 at 2.63, 1 at 2.70 and 2 at 2.71 Å) and 2 Fe at 2.84 Å", "Ni": "7 Si at 2.31 to 2.42 Å, 4 Fe (1 at 2.63, 1 at 2.70 and 2 at 2.71 Å) and 2 Ni at 2.84 Å", "Si1": "3 Ni (1 at 2.31 and 2 at 2.35 Å), 4 Fe (2 at 2.37 and 2 at 2.45 Å) and 4 Si (2 at 2.63, 1 at 2.71 and 1 at 2.72 Å)", "Si2": "3 Fe (2 at 2.32 and 1 at 2.33 Å), 4 Ni (2 at 2.40 and 2 at 2.42 Å) and 4 Si (2 at 2.63, 1 at 2.71 and 1 at 2.72 Å)"}, "lowest_mixture_of_other_formulas": [{"formula": "Fe3NiSi4", "space_group": "R3", "share_of_atoms": 0.667, "formation_energy_eV_per_atom": -0.341, "structure_is_by_analogy": true}, {"formula": "NiSi", "space_group": "Pnma", "share_of_atoms": 0.333, "formation_energy_eV_per_atom": -0.475, "structure_is_from": "the Materials Project"}], "energy_above_that_mixture_meV_per_atom": 69}, "structure": {"cell": {"a": 8.138, "b": 2.843, "c": 3.892, "beta": 105.24}, "sites": [["Fe", "2a", 0, 0, 0], ["Ni", "2a", 0.2318, 0, 0.6139], ["Si", "2a", 0.4929, 0, 0.4834], ["Si", "2a", 0.7337, 0, 0.1173]], "relaxed_in": "r²SCAN", "before_relaxation": {"source": "a calculated one from the Alexandria database", "space_group": "Cm", "cell": {"a": 8.22, "b": 2.838, "c": 3.953, "beta": 104.99}, "sites": [["Fe", "2a", 0, 0, 0], ["Ni", "2a", 0.23, 0, 0.6097], ["Si", "2a", 0.4904, 0, 0.4828], ["Si", "2a", 0.7334, 0, 0.1113]]}}, "notes_on_the_results": {"notes": ["The crystal lies 71 meV per atom above another structure of this formula, one from our own calculations in space group R3. That structure has a formation energy of −0.388 eV per atom and 10.8 Å³ per atom, and is listed with 16 atoms in its primitive cell. On its own mesh of k-points, that structure's gap is zero in r²SCAN.", "The relaxed crystal is itself among the listed phases, one from Alexandria.", "Its electrons could fill whole bands, but these overlap the next by at least 1.64 eV."]}, "run_times": {"relaxation_and_ground_state": ["The learned potential PET-OMat, first guess at the structure, which DFT may not use (4 atoms): 11 s on 4 vCPUs (AMD EPYC).", "r²SCAN single point, 12 runs: from 8 s (4 atoms, 800 k-points, light settings) to 24 s (8 atoms, 400 k-points, spin-polarised, light settings) on 4 vCPUs (AMD EPYC), summing to 3.3 min.", "r²SCAN single point, 12 runs (spin-polarised): from 9 s (8 atoms, 384 k-points, light settings) to 63 s (16 atoms, 200 k-points, light settings) on 16 vCPUs, summing to 4.7 min.", "r²SCAN relaxation, 10 runs (spin-polarised): from 14 s (8 atoms, 432 k-points, 7 steps) to 60 s (4 atoms, 5,440 k-points, 5 steps) on 16 vCPUs, summing to 4.8 min.", "r²SCAN single point (8 atoms, 400 k-points, spin-polarised, light settings): 43 s on 16 vCPUs (AMD EPYC).", "r²SCAN single point with band energies (8 atoms, 2,720 k-points, bands at 668 k-points, spin-polarised): 54 s on 16 vCPUs (AMD EPYC).", "Together these used 3.2 vCPU-hours."]}}